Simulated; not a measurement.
{"material": "amorphous Zr₁O₁.₄₅N₀.₃₆ on GaN", "family": "amorphous insulators on GaN and silicon carbide", "design": {"channel": "GaN", "host": "Zr", "guest": "Zr", "share": 0.4, "nitrogen": 0.2}, "what": "one cell of amorphous Zr₁O₁.₄₅N₀.₃₆", "formula": "Zr36N14O51", "method": "Quenched from the melt with the learned potential PET-MAD, which also gave the vibrations, and relaxed with its cell in r²SCAN (our DFT code). The gap with vibrations is from one snapshot, so its difference from the gap at rest is noisy. A gap is at Γ. It passes over one filled level for every 20 anions, and up to as many empty ones that are spread over fewer than ten atoms. The optical permittivity is from r²SCAN in VASP.", "check_against_measurements": {"summary": "Barriers for holes were compared with 18 photoemission values from three groups, mostly of simple oxides on GaN. A change of insulator within one group's values was 0.63 eV off, against 1.03 eV for predicting no change, but among the metal oxides alone it was hardly better than predicting no change. Barriers for electrons failed the same check (1.6 eV off, no better than no change), and oxynitrides, the interface's own dipole and the other properties are unchecked.", "properties": {"barrier for holes": {"bar": "missed, with an error in a change of 0.63 eV, where 0.5 was allowed and predicting no change gives 1.03", "least_change_taken_as_resolved": "0.65 eV"}}, "failed": {"barrier for electrons": "an error in a change of 1.63 eV, against a bar of 0.50 and 1.60 for predicting no change"}}, "known_limit": "Against 12 measured cases on GaN and SiC, ten of this method's conduction edges were within about 0.8 eV, as often high as low. MgO's was about 3 eV too low, and that of an oxide of Al and Ti 1.5 eV too high. So a change in the barrier for electrons between insulators was no better than predicting none.", "caveats": ["By our own rule, a cell is partly crystallised if its cations' strongest Bragg peak is over half a perfect crystal's. Glassy ones have 0.15 to 0.4 of it, and some lie between.", "The hybrid's gaps of these glasses can miss those of real films by about 2 eV either way. Silica's is 9.9 eV against a measured 8.9 (Afanas'ev and Stesmans, 2000), and MgO's barriers on GaN are 2.3 eV for holes and 0.1 for electrons, against a measured 1.2 and 2.8 (Supardan and colleagues, 2019)."], "quench_ps": 13.8, "partly_crystallised": false, "density_g_cm3": 5.302, "optical_permittivity_zz": 5.286, "gap_ev": {"r2scan": 3.17, "hse06": 4.006, "dielectric_dependent_pbe0": 4.272, "dielectric_dependent_pbe0_with_vibrations": 4.012}, "cations": {"Zr": {"anions_around": 6.278, "median_bond_angstrom": 2.141}}, "largest_force_left_ev_angstrom": 0.256, "structure_from_learned_potential": {"lattice_angstrom": [[11.122, 0.0, 0.0], [0.0, 11.122, 0.0], [0.0, 0.0, 11.122]], "sites_fractional": [["Zr", 0.0024, 0.1271, 0.5675], ["Zr", 0.2049, 0.571, 0.3931], ["O", 0.4465, 0.0058, 0.415], ["Zr", 0.2147, 0.0874, 0.75], ["Zr", 0.0567, 0.6174, 0.6386], ["O", 0.9911, 0.8723, 0.3087], ["O", 0.6249, 0.5946, 0.6539], ["Zr", 0.2995, 0.7611, 0.1974], ["O", 0.8788, 0.9883, 0.5495], ["O", 0.3672, 0.7422, 0.6517], ["Zr", 0.724, 0.2252, 0.46], ["N", 0.13, 0.1514, 0.9149], ["O", 0.1611, 0.0912, 0.1996], ["Zr", 0.6985, 0.093, 0.7789], ["Zr", 0.705, 0.9214, 0.535], ["Zr", 0.5002, 0.1888, 0.9549], ["Zr", 0.5399, 0.6342, 0.9827], ["O", 0.7521, 0.1463, 0.9632], ["O", 0.1545, 0.6368, 0.2214], ["N", 0.5644, 0.4681, 0.0913], ["Zr", 0.9406, 0.1868, 0.9266], ["O", 0.6365, 0.0161, 0.2043], ["O", 0.0292, 0.8796, 0.8727], ["O", 0.0241, 0.7827, 0.5771], ["N", 0.3083, 0.2498, 0.4606], ["O", 0.3984, 0.6429, 0.1077], ["O", 0.5931, 0.2572, 0.8087], ["N", 0.0914, 0.9994, 0.6589], ["Zr", 0.4453, 0.3658, 0.3861], ["O", 0.8703, 0.4905, 0.1081], ["Zr", 0.4035, 0.8398, 0.5027], ["Zr", 0.2623, 0.3484, 0.6148], ["N", 0.0863, 0.4187, 0.3283], ["Zr", 0.3849, 0.4366, 0.1134], ["Zr", 0.7027, 0.5002, 0.2061], ["O", 0.361, 0.3019, 0.9757], ["O", 0.4365, 0.8854, 0.2192], ["O", 0.8207, 0.1088, 0.3329], ["N", 0.8772, 0.1641, 0.748], ["Zr", 0.7144, 0.7251, 0.754], ["Zr", 0.1916, 0.2552, 0.2892], ["O", 0.5695, 0.7819, 0.8616], ["O", 0.7239, 0.6364, 0.9271], ["O", 0.7089, 0.3633, 0.5837], ["Zr", 0.6103, 0.8341, 0.25], ["O", 0.9004, 0.6726, 0.773], ["N", 0.2238, 0.5356, 0.5766], ["O", 0.3544, 0.2021, 0.7029], ["O", 0.6516, 0.692, 0.1573], ["O", 0.3352, 0.7363, 0.8846], ["Zr", 0.8766, 0.542, 0.9239], ["O", 0.5463, 0.752, 0.4124], ["Zr", 0.2227, 0.0297, 0.035], ["Zr", 0.326, 0.5968, 0.7604], ["O", 0.1155, 0.2459, 0.6576], ["N", 0.1963, 0.8563, 0.0839], ["Zr", 0.7481, 0.1636, 0.1644], ["O", 0.953, 0.4753, 0.6045], ["N", 0.7799, 0.7509, 0.5667], ["Zr", 0.0679, 0.4997, 0.1395], ["O", 0.2215, 0.4981, 0.0265], ["O", 0.5752, 0.211, 0.1161], ["O", 0.3946, 0.0717, 0.0672], ["O", 0.0214, 0.6315, 0.0026], ["O", 0.8992, 0.2798, 0.5053], ["O", 0.0297, 0.6154, 0.4418], ["O", 0.3584, 0.9829, 0.63], ["Zr", 0.9307, 0.451, 0.4192], ["Zr", 0.1763, 0.3427, 0.9283], ["Zr", 0.6591, 0.6189, 0.4785], ["O", 0.7613, 0.326, 0.272], ["O", 0.5586, 0.863, 0.6294], ["N", 0.3708, 0.274, 0.2302], ["O", 0.2897, 0.968, 0.8664], ["O", 0.3449, 0.4956, 0.3005], ["N", 0.9762, 0.3662, 0.8875], ["N", 0.4798, 0.5264, 0.8436], ["O", 0.9227, 0.1168, 0.114], ["O", 0.0721, 0.141, 0.3991], ["O", 0.7496, 0.8656, 0.3624], ["Zr", 0.4463, 0.1317, 0.5536], ["Zr", 0.4668, 0.0976, 0.2355], ["Zr", 0.1379, 0.7573, 0.938], ["Zr", 0.4318, 0.8743, 0.7872], ["N", 0.6435, 0.1076, 0.5881], ["O", 0.253, 0.4218, 0.7873], ["O", 0.4573, 0.3935, 0.5863], ["O", 0.5904, 0.4871, 0.3659], ["N", 0.8105, 0.5889, 0.3675], ["O", 0.7596, 0.4442, 0.8014], ["Zr", 0.9062, 0.7565, 0.4216], ["Zr", 0.5798, 0.4229, 0.728], ["O", 0.7652, 0.9157, 0.7513], ["Zr", 0.8683, 0.3464, 0.7005], ["O", 0.1231, 0.3224, 0.1182], ["Zr", 0.9538, 0.8872, 0.7071], ["Zr", 0.989, 0.0417, 0.2719], ["O", 0.555, 0.2138, 0.3827], ["O", 0.2867, 0.7489, 0.3913], ["O", 0.5326, 0.033, 0.8508], ["O", 0.1481, 0.6472, 0.7882]]}, "structure_after_r2scan": {"lattice_angstrom": [[11.176, -0.039, -0.232], [-0.039, 10.762, -0.448], [-0.232, -0.448, 11.211]], "sites_fractional": [["Zr", 0.0177, 0.1062, 0.5189], ["Zr", 0.194, 0.5527, 0.4037], ["O", 0.531, 0.9649, 0.4564], ["Zr", 0.2364, 0.0847, 0.7296], ["Zr", 0.0547, 0.6367, 0.6551], ["O", 0.9949, 0.8638, 0.3203], ["O", 0.636, 0.5889, 0.656], ["Zr", 0.2754, 0.7484, 0.2049], ["O", 0.8787, 0.9876, 0.5428], ["O", 0.3763, 0.7502, 0.6734], ["Zr", 0.732, 0.2293, 0.44], ["N", 0.1609, 0.1564, 0.8978], ["O", 0.1478, 0.0853, 0.1504], ["Zr", 0.7184, 0.1427, 0.7908], ["Zr", 0.6978, 0.9247, 0.5494], ["Zr", 0.4957, 0.208, 0.9609], ["Zr", 0.5457, 0.6434, 0.9751], ["O", 0.7847, 0.2185, 0.9769], ["O", 0.1303, 0.635, 0.2406], ["N", 0.565, 0.4618, 0.0668], ["Zr", 0.9778, 0.1568, 0.952], ["O", 0.6336, 0.006, 0.2072], ["O", 0.032, 0.9476, 0.9031], ["O", 0.0144, 0.7972, 0.5949], ["N", 0.2509, 0.356, 0.4349], ["O", 0.3992, 0.6498, 0.1112], ["O", 0.5744, 0.2745, 0.8219], ["N", 0.1019, 0.0063, 0.6366], ["Zr", 0.4282, 0.369, 0.3821], ["O", 0.8463, 0.4483, 0.1199], ["Zr", 0.4124, 0.822, 0.5177], ["Zr", 0.2624, 0.3673, 0.6165], ["N", 0.0525, 0.4146, 0.3138], ["Zr", 0.3899, 0.4587, 0.1235], ["Zr", 0.6892, 0.4948, 0.2057], ["O", 0.3577, 0.3202, 0.9815], ["O", 0.4131, 0.9019, 0.2369], ["O", 0.8549, 0.1055, 0.3117], ["N", 0.9115, 0.1373, 0.7733], ["Zr", 0.7274, 0.7354, 0.7537], ["Zr", 0.1716, 0.2585, 0.2632], ["O", 0.6165, 0.7969, 0.8883], ["O", 0.7169, 0.5824, 0.8813], ["O", 0.7254, 0.4041, 0.5003], ["Zr", 0.5959, 0.8317, 0.2725], ["O", 0.9128, 0.7477, 0.795], ["N", 0.2206, 0.5638, 0.5986], ["O", 0.3539, 0.2144, 0.6771], ["O", 0.6455, 0.6924, 0.158], ["O", 0.3989, 0.7505, 0.9098], ["Zr", 0.8264, 0.4517, 0.9416], ["O", 0.5426, 0.7253, 0.4181], ["Zr", 0.2203, 0.9967, 0.9994], ["Zr", 0.3182, 0.6232, 0.7816], ["O", 0.1105, 0.2561, 0.6374], ["N", 0.1663, 0.8313, 0.0783], ["Zr", 0.7535, 0.1467, 0.1559], ["O", 0.9465, 0.4859, 0.6278], ["N", 0.7758, 0.746, 0.5685], ["Zr", 0.0379, 0.4925, 0.1443], ["O", 0.2071, 0.4893, 0.0631], ["O", 0.5785, 0.1998, 0.1178], ["O", 0.391, 0.066, 0.045], ["O", 0.958, 0.6079, 0.0098], ["O", 0.9026, 0.2612, 0.5153], ["O", 0.0231, 0.6117, 0.4627], ["O", 0.3788, 0.9897, 0.6178], ["Zr", 0.9172, 0.4523, 0.4341], ["Zr", 0.1804, 0.3512, 0.929], ["Zr", 0.666, 0.5969, 0.4799], ["O", 0.7447, 0.3064, 0.2731], ["O", 0.5757, 0.8447, 0.6567], ["N", 0.3579, 0.2643, 0.2297], ["O", 0.3025, 0.9577, 0.8385], ["O", 0.3404, 0.5174, 0.2975], ["N", 0.9891, 0.3717, 0.8892], ["N", 0.4702, 0.5267, 0.8304], ["O", 0.8999, 0.0489, 0.0854], ["O", 0.1033, 0.1218, 0.3661], ["O", 0.7444, 0.8625, 0.3729], ["Zr", 0.4852, 0.1339, 0.5602], ["Zr", 0.4619, 0.0905, 0.2131], ["Zr", 0.0391, 0.7557, 0.9498], ["Zr", 0.4718, 0.8821, 0.8053], ["N", 0.6632, 0.1368, 0.6023], ["O", 0.2314, 0.443, 0.7926], ["O", 0.4696, 0.3737, 0.5765], ["O", 0.5687, 0.4825, 0.3356], ["N", 0.8079, 0.5875, 0.3602], ["O", 0.7699, 0.3546, 0.7669], ["Zr", 0.9029, 0.7629, 0.4347], ["Zr", 0.5833, 0.4306, 0.7278], ["O", 0.7658, 0.9453, 0.7456], ["Zr", 0.9425, 0.3182, 0.7142], ["O", 0.0749, 0.2992, 0.0962], ["Zr", 0.9521, 0.9339, 0.7217], ["Zr", 0.0015, 0.0102, 0.2342], ["O", 0.531, 0.198, 0.3936], ["O", 0.2838, 0.7513, 0.399], ["O", 0.5608, 0.0512, 0.8582], ["O", 0.1444, 0.6846, 0.8239]]}, "run_times": ["r²SCAN and HSE06 on the channel's crystal in our DFT code (4 atoms): 11 s on 16 vCPUs (Intel Xeon).", "melt, quench and vibrations of the glass with PET-MAD, 6 runs (101 atoms): 2,112 to 2,162 s each on 4 vCPUs (AMD EPYC).", "r²SCAN relaxation of the glass in our DFT code, 6 runs (101 atoms): 88 to 740 s each on 16 vCPUs (AMD EPYC).", "levels of the glass in our DFT code, once with HSE06 and twice with dielectric-dependent PBE0, 6 runs (101 atoms): 194 to 850 s each on 16 vCPUs (AMD EPYC, Intel Xeon).", "melt and quench of the insulator on the channel with PET-MAD, 10 runs (283 atoms): 1,457 to 4,417 s each on 16 vCPUs (AMD EPYC).", "r²SCAN relaxation of the stack in our DFT code, 10 runs (373 atoms): 389 to 956 s each on 16 vCPUs (AMD EPYC, Intel Xeon)."]}